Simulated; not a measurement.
{"conductor": "Zr (hcp)", "boundary": "(20-23)[1-210] symmetric tilt boundary", "disorientation_deg": 78, "series": ["The resistance of grain boundaries in Zr (hcp): symmetric tilt about [1-210]", "The resistance of grain boundaries in Zr (hcp): twins by 180° about the boundary's normal", "The resistance of the (20-23)[1-210] symmetric tilt boundary in hcp conductors"], "method": "Landauer transmission at zero bias between two semi-infinite perfect crystals, from plane-wave PAW DFT in our DFT code, in r²SCAN, PBEsol and LAK (the meta-GGA of Lebeda, Aschebrock and Kümmel), all on one structure. The junction's potential comes from a slab of 104 atoms, with about 15 Å or more of each crystal, k-points that span 38 Å or more, a Gaussian smearing of 0.1 eV and no search for lower electronic states. Each crystal's potential comes from a bulk run of its own. The plane waves fade out smoothly around 300 eV in r²SCAN, 300 eV in PBEsol and 570 eV in LAK. The conductance per area, G, is averaged over the electrons' energies at 300 K, with the atoms at rest, and is summed over 554 inequivalent k-points in r²SCAN, which the program refined. With G₁ and G₂ the perfect crystals' ballistic conductances, the specific resistance is 1/G − (1/G₁ + 1/G₂)/2, a formula that takes the arriving electrons' directions to be randomised. 1 fΩ m² is 10⁻¹⁵ Ω m². In r²SCAN, PBEsol and LAK we left out the program's second self-consistent run, at 300 K and on refined k-points.", "structure_found_by": "The clean boundary is flat, ordered and at 0 K. 2,197 trials on interatomic potentials, ranked by the learned potential PET-MAD, proposed its forms. r²SCAN relaxed the best in a periodic bicrystal, whose boundaries are about 13 Å apart, and this is the lowest that ended soundly, or the simplest that ties with it. It was then set between two perfect crystals at r²SCAN's lattice, which were held at the offset of that bicrystal's grains, and r²SCAN relaxed the 26 Å between them again, in a slab with about 7 Å or more of each.", "tests": "On 15 ordered grain boundaries in 11 conductors, 25 Å of each crystal in the slab changed the resistance by at most 0.5%. Relaxing a region about 10 Å thicker around each of those boundaries changed its resistance by at most 2%. As a second code, SIESTA with TBtrans repeated 200 of our smaller ordered boundaries in PBEsol, on the same structures and by the same formula. Of those, 95 had a guest, and 183 were drawn at random. It gave no result on 2 more. Our DFT code's whole resistance differed from SIESTA's by a median 1.3%, and by at most 20%.", "lab_check": "This method missed its lab check. As a share of what measured polycrystals show for each boundary crossed, which is itself uncertain by up to twofold, the median resistance of clean coincidence boundaries was about 90% in Al, 20% in Cu and 20% in Ni. Against less certain measurements it was about 50% in Au and 80% in Mo. Aluminium's coherent twin resisted 9 times as much as in its one measurement, in each of two programs. Earlier studies by this method missed too, as real boundaries in bulk metals resisted more than the calculated ones.", "results": {"r²SCAN": {"specific_resistance_fOhm_m2": 2.5, "conductance_per_fOhm_m2": 0.2278, "perfect_crystal's_ballistic_conductance_per_fOhm_m2": 0.529, "percent_of_channels_reflected": 56.9, "program's_estimate_of_the_k_sum's_error_in_the_conductance_percent": 0.7}, "PBEsol": {"specific_resistance_fOhm_m2": 2.5, "conductance_per_fOhm_m2": 0.2342, "perfect_crystal's_ballistic_conductance_per_fOhm_m2": 0.565, "percent_of_channels_reflected": 58.6, "program's_estimate_of_the_k_sum's_error_in_the_conductance_percent": 0.7}, "LAK": {"specific_resistance_fOhm_m2": 2.41, "conductance_per_fOhm_m2": 0.2284, "perfect_crystal's_ballistic_conductance_per_fOhm_m2": 0.508, "percent_of_channels_reflected": 55.1, "program's_estimate_of_the_k_sum's_error_in_the_conductance_percent": 0.8}}, "range_across_methods_as_percent_of_their_mean": 3.6, "resistivity_that_one_such_boundary_across_a_line_every_10_nm_would_add_uOhm_cm": {"r²SCAN": 25.0, "PBEsol": 25.0, "LAK": 24.1}, "copper_calculated_likewise": {"boundary": "Σ5 (210)[001] symmetric tilt boundary", "specific_resistance_fOhm_m2": {"r²SCAN": 0.142, "PBEsol": 0.14, "LAK": 0.146}, "this_boundary's_over_that": {"r²SCAN": 18, "PBEsol": 18, "LAK": 17}}, "the_boundary": {"about": "In r²SCAN, for the clean boundary in the periodic bicrystal. A bond joins atoms within 3.9 Å. An atom is disturbed if its neighbours lie, as a root mean square, over a tenth of the shortest bond from their places in either grain. The grains are distorted even in their middles, so the bicrystal's two boundaries interact. ", "lattice_constants_A": [3.245, 3.245, 5.154], "energy_J_m2": 0.572, "excess_volume_A3_per_A2": 0.04, "repeat's_area_A2": 43.2, "the_boundary's_plane_is": "no mirror or glide plane", "disturbed_atoms_per_nm2": 23.1, "net_bonds_missing_per_nm2": 0.0, "shortest_distances_A": {"bicrystal": {"Zr–Zr": 2.79}, "bulk": {"Zr–Zr": 3.19}}}, "its_electrons": {"method": "r²SCAN", "percent_reflected_at_0.15_eV_below_the_Fermi_level_at_it_and_0.15_eV_above": [60, 56, 64]}, "structure": {"repeat_in_the_plane_A": [[3.2451, 0.0, 0.0], [1.6225, 13.3168, 0.0]], "lower_crystal": {"fills_the_heights_below_A": -0.369, "vectors_A": [[-3.2451, 0.0, 0.0], [1.6225, -13.3168, 0.0], [1.6225, -5.7688, 1.0877]], "atoms_A": [["Zr", 2.434, 6.09, 6.61], ["Zr", 4.056, 8.677, 5.704]]}, "atoms_between_A": [["Zr", 0.811, 0.745, 0.073], ["Zr", 2.434, 10.883, 0.27], ["Zr", 4.056, 8.29, 1.177], ["Zr", 0.811, 5.116, 1.35], ["Zr", 2.434, 2.532, 2.25], ["Zr", 4.056, 12.661, 2.43], ["Zr", 2.434, 10.066, 3.349], ["Zr", 2.434, 6.897, 3.545], ["Zr", 0.811, 4.319, 4.432], ["Zr", 0.811, 1.128, 4.603], ["Zr", 4.056, 11.83, 5.5], ["Zr", 4.056, 8.672, 5.74], ["Zr", 2.434, 6.144, 6.631], ["Zr", 2.434, 2.925, 6.754], ["Zr", 0.811, 0.223, 7.651], ["Zr", 2.434, 10.393, 7.898], ["Zr", 0.811, 4.798, 8.926], ["Zr", 4.056, 7.929, 8.971], ["Zr", 2.434, 2.049, 9.648], ["Zr", 4.056, 12.061, 10.03], ["Zr", 2.434, 9.628, 11.34], ["Zr", 2.434, 6.62, 11.54], ["Zr", 0.811, 3.878, 11.611], ["Zr", 0.811, 0.657, 11.956], ["Zr", 4.056, 11.653, 13.217], ["Zr", 2.434, 2.531, 13.765], ["Zr", 4.056, 8.331, 14.005], ["Zr", 0.811, 5.267, 14.222], ["Zr", 0.811, 0.416, 15.433], ["Zr", 2.434, 10.595, 15.559], ["Zr", 2.434, 3.217, 16.462], ["Zr", 2.434, 6.541, 16.519], ["Zr", 4.056, 8.963, 17.629], ["Zr", 4.056, 12.166, 17.765], ["Zr", 0.811, 1.481, 18.592], ["Zr", 0.811, 4.668, 18.729], ["Zr", 2.434, 7.186, 19.715], ["Zr", 2.434, 10.418, 19.918], ["Zr", 4.056, 13.024, 20.788], ["Zr", 2.434, 2.885, 20.946], ["Zr", 0.811, 5.433, 21.874], ["Zr", 4.056, 8.622, 22.057], ["Zr", 2.434, 11.225, 22.972], ["Zr", 0.811, 1.094, 23.143], ["Zr", 2.434, 3.664, 24.055], ["Zr", 2.434, 6.845, 24.23], ["Zr", 4.056, 9.438, 25.132], ["Zr", 4.056, 12.617, 25.326]], "upper_crystal": {"fills_the_heights_above_A": 25.771, "vectors_A": [[3.2451, 0.0, 0.0], [-1.6225, 13.3168, 0.0], [-1.6225, 5.7688, 1.0877]], "atoms_A": [["Zr", 2.434, 7.227, 19.698], ["Zr", 0.811, 4.639, 18.792]]}}, "run_times": ["r²SCAN relaxation between two leads, in our DFT code (72 atoms): 12 s on one H100.", "r²SCAN transmission in our DFT code (104 atoms): 78 s on one H100.", "PBEsol transmission in our DFT code (104 atoms): 74 s on one H100.", "LAK transmission in our DFT code (104 atoms): 129 s on one H100."]}